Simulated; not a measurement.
{"material": "amorphous Hf₄₈Al₄₀La₁₂ oxide", "family": "amorphous high-κ oxides", "design": {"base": "Hf", "second": "Al", "second_percent": 40, "third": "La", "third_percent": 12, "fourth": null, "fourth_percent": 0, "nitrogen": 0}, "nominal_atomic_percent": {"Al": 14.6, "Hf": 17.52, "La": 4.38, "O": 63.5}, "method": "One cell of this glass, which learned potentials quenched from the melt and DFT then relaxed. One cell's values scatter about the glass's. Springs kept the hot anions from pairing. So fast a quench leaves more disorder than a real glass has, and the composition may really crystallise or unmix. VASP then calculated the cells in r²SCAN+rVV10 at one k-point, without spin. A cell counts as relaxed if no force is over 0.15 eV/Å. A learned potential proposes how the ions follow a strain or a field, and directions in which it slides are pinned. That can leave one cell's modulus a fifth too high. The moduli are Voigt's averages, an upper bound. Neighbours are counted within 1.32 times the cation's usual distance to its three nearest anions, and their means are over the cations. The mean bond length averages each kind of bond's median. The formation energy is from the elements' crystals and molecules, whose runs had their own cutoff and k-meshes, with no correction. The electrons' responses are plain r²SCAN's. The spectrum is of independent electrons on a finer mesh, with the empty bands raised by HSE06's shift. Tauc's line is fitted where α is 30,000 to 200,000 per cm, and no gap is given where it ends well below the cells' lowest transitions. The index is at 633 nm, from ε∞ in a finite field, with that spectrum's dispersion.", "check_against_measurements": {"summary": "Against measurements on dense films and bulk glasses of oxides and oxynitrides, this method's mean error, and its root-mean-square error in a change, were: density 1% low and 5% (45 cases); Young's modulus 18% low and 21% (29 cases); index 1% high and 3% (34 cases); dielectric constant κ 3% low and 37% (76 cases); Tauc gap 13% low and 23% (31 cases, and 1 with no value). Over amorphous materials of all sorts, they were 1% high and 2% for 50 bond lengths, and 1% high and 13% for 53 coordination numbers. No formation energy or thermal conductivity was compared.", "properties": {"density": {"bar": "met", "least_change_taken_as_resolved": "12%"}, "Young's modulus": {"bar": "missed, with an error in a change of 21% (23% among films), against a bar of 11% and 64% for predicting no change", "least_change_taken_as_resolved": "26%"}, "refractive index": {"bar": "missed, with an error in a change of 4.1% among films, against a bar of 3.5% and 19% for predicting no change", "least_change_taken_as_resolved": "7%"}, "dielectric constant κ": {"bar": "missed, with an error in a change of 37% (45% among films), against a bar of 15% and 90% for predicting no change", "least_change_taken_as_resolved": "57%"}, "Tauc gap": {"bar": "missed, with an error in a change of 23%, against a bar of 9% and 39% for predicting no change", "least_change_taken_as_resolved": "26%"}, "mean bond length": {"bar": "missed, with an error in a change of 2.7% among films, against a bar of 2% and 22% for predicting no change", "least_change_taken_as_resolved": "4%"}, "mean coordination number": {"bar": "missed, with an error in a change of 13% (15% among films), against a bar of 10% and 69% for predicting no change", "least_change_taken_as_resolved": "17%"}}}, "atoms_in_the_cell": {"Al": 14, "Hf": 18, "La": 4, "O": 63}, "density_g_per_cm3": 7.07, "youngs_modulus_gpa": 146.925, "mean_coordination": 5.861, "mean_bond_length_angstrom": 2.073, "formation_energy_ev_per_atom": -3.552, "bulk_modulus_gpa": 118.242, "shear_modulus_gpa": 56.82, "failures": [], "structure_from_the_learned_potential": {"cubic_cell_side_angstrom": 10.681, "positions_angstrom": {"Al": [[2.471, 4.01, 0.065], [0.639, 0.746, 8.238], [3.113, 7.229, 0.046], [7.222, 6.65, 4.402], [8.005, 9.993, 1.073], [9.711, 9.597, 7.052], [0.743, 2.453, 3.705], [9.731, 1.302, 0.92], [9.278, 8.477, 4.231], [2.891, 0.763, 0.059], [8.717, 1.203, 3.572], [8.664, 7.124, 1.824], [3.251, 0.403, 2.954], [1.927, 10.669, 5.552]], "Hf": [[4.82, 5.769, 5.903], [7.052, 3.638, 7.492], [0.954, 5.827, 1.815], [6.07, 10.098, 3.887], [0.479, 10.042, 2.565], [10.115, 3.279, 6.258], [5.481, 9.247, 10.584], [5.638, 5.924, 9.408], [5.023, 0.975, 7.218], [2.562, 2.833, 7.553], [3.082, 8.083, 4.498], [9.327, 6.612, 6.594], [3.46, 8.572, 8.016], [5.674, 2.909, 4.111], [6.691, 8.65, 7.298], [1.763, 5.974, 7.831], [8.237, 0.845, 8.736], [2.056, 4.906, 4.812]], "La": [[9.756, 4.354, 9.85], [5.651, 2.405, 0.274], [5.06, 5.631, 2.269], [10.289, 8.186, 9.948]], "O": [[10.485, 6.067, 8.505], [6.144, 3.534, 2.322], [4.988, 4.59, 10.672], [7.284, 10.487, 10.177], [6.549, 1.932, 8.604], [4.587, 1.429, 3.334], [5.138, 9.947, 8.384], [3.121, 1.164, 6.429], [2.84, 5.538, 0.941], [4.108, 2.261, 8.547], [7.371, 4.651, 9.312], [1.48, 9.223, 4.088], [1.521, 7.967, 8.187], [7.061, 1.226, 4.146], [0.447, 5.273, 6.205], [8.701, 2.281, 7.308], [5.814, 2.583, 6.184], [4.59, 0.352, 0.257], [2.729, 6.656, 5.944], [0.996, 4.185, 3.226], [2.235, 10.656, 1.55], [6.402, 4.959, 4.82], [7.234, 6.989, 6.263], [4.085, 9.603, 3.492], [8.663, 4.656, 6.729], [1.962, 0.645, 9.283], [1.831, 0.944, 3.959], [7.467, 8.654, 4.226], [4.892, 7.588, 6.993], [8.858, 8.113, 7.941], [3.14, 2.48, 0.524], [2.023, 4.295, 9.038], [9.349, 2.003, 10.085], [1.344, 3.0, 5.419], [5.692, 10.125, 5.896], [10.024, 10.356, 8.721], [4.957, 7.116, 4.308], [0.51, 2.489, 7.86], [3.454, 8.904, 10.045], [0.098, 1.568, 2.261], [9.563, 10.344, 3.838], [8.028, 10.309, 7.108], [3.973, 4.348, 4.301], [8.249, 8.284, 0.6], [9.693, 2.433, 4.448], [6.365, 7.848, 9.177], [7.248, 6.481, 2.603], [1.43, 7.52, 0.647], [9.03, 6.585, 4.546], [2.924, 9.324, 6.173], [9.959, 10.217, 0.821], [3.112, 4.529, 6.711], [10.03, 8.109, 2.637], [2.14, 6.527, 3.436], [9.732, 6.017, 0.958], [10.073, 8.435, 5.799], [5.54, 5.005, 7.624], [4.886, 7.301, 0.573], [8.225, 1.07, 1.816], [6.386, 9.711, 1.832], [0.781, 4.141, 0.646], [0.481, 0.071, 6.586], [3.519, 6.554, 9.009]]}}, "structure_relaxed_by_dft": {"cubic_cell_side_angstrom": 10.658, "positions_angstrom": {"Al": [[2.692, 4.057, 0.01], [0.704, 0.69, 8.185], [3.104, 7.23, 0.065], [7.159, 6.672, 4.374], [8.006, 9.956, 1.087], [9.683, 9.58, 7.007], [0.746, 2.459, 3.718], [9.711, 1.288, 0.939], [9.246, 8.459, 4.227], [2.904, 0.675, 0.022], [8.727, 1.201, 3.576], [8.633, 7.085, 1.817], [3.254, 0.427, 2.912], [1.922, 0.003, 5.51]], "Hf": [[4.825, 5.789, 5.927], [7.021, 3.607, 7.546], [0.967, 5.811, 1.813], [6.04, 10.128, 3.862], [0.486, 9.981, 2.543], [10.102, 3.273, 6.281], [5.532, 9.193, 10.564], [5.6, 5.88, 9.453], [5.012, 0.975, 7.195], [2.576, 2.865, 7.501], [3.087, 8.094, 4.532], [9.262, 6.585, 6.572], [3.427, 8.614, 8.047], [5.687, 2.935, 4.101], [6.649, 8.643, 7.248], [1.746, 5.994, 7.809], [8.247, 0.821, 8.728], [2.063, 4.921, 4.802]], "La": [[9.812, 4.312, 9.86], [5.608, 2.383, 0.242], [4.989, 5.639, 2.329], [10.252, 8.148, 9.901]], "O": [[10.437, 6.062, 8.488], [6.073, 3.565, 2.275], [4.628, 4.46, 10.481], [7.287, 10.441, 10.16], [6.529, 1.866, 8.578], [4.619, 1.409, 3.334], [5.139, 9.933, 8.372], [3.117, 1.175, 6.395], [2.856, 5.612, 0.988], [4.103, 2.271, 8.517], [7.253, 4.547, 9.443], [1.486, 9.226, 4.1], [1.49, 7.987, 8.192], [7.07, 1.264, 4.147], [0.433, 5.254, 6.202], [8.707, 2.301, 7.37], [5.815, 2.606, 6.183], [4.615, 0.322, 0.278], [2.694, 6.657, 5.938], [0.973, 4.19, 3.23], [2.222, 10.601, 1.533], [6.364, 4.952, 4.771], [7.152, 6.95, 6.235], [4.068, 9.598, 3.477], [8.614, 4.637, 6.763], [2.069, 0.428, 9.161], [1.856, 0.977, 3.936], [7.439, 8.657, 4.236], [4.82, 7.632, 6.943], [8.788, 8.103, 7.89], [3.077, 2.398, 0.477], [2.037, 4.32, 8.984], [9.326, 1.993, 10.089], [1.36, 3.012, 5.432], [5.669, 10.121, 5.867], [10.028, 10.323, 8.68], [4.97, 7.118, 4.299], [0.556, 2.445, 7.879], [3.495, 8.886, 10.097], [0.074, 1.557, 2.295], [9.551, 10.305, 3.826], [8.01, 10.308, 7.072], [3.958, 4.318, 4.275], [8.206, 8.245, 0.592], [9.684, 2.426, 4.478], [6.319, 7.796, 9.11], [7.198, 6.472, 2.577], [1.413, 7.549, 0.648], [8.975, 6.572, 4.529], [2.901, 9.334, 6.187], [9.933, 10.181, 0.812], [3.155, 4.558, 6.679], [9.993, 8.08, 2.629], [2.165, 6.538, 3.435], [9.713, 5.979, 0.961], [10.058, 8.396, 5.785], [5.582, 5.051, 7.625], [4.935, 7.201, 0.522], [8.201, 1.051, 1.824], [6.384, 9.671, 1.842], [0.911, 4.179, 0.606], [0.456, 0.092, 6.518], [3.488, 6.591, 8.981]]}}, "run_times": ["melt and quench on the learned potential PET-MAD-S 1.6 (with VASP's single points, to correct its pressure), 6 runs (96 to 101 atoms): 5,399 to 7,062 s each on 4 vCPUs (AMD EPYC).", "r²SCAN+rVV10 relaxation in VASP, 6 runs (96 to 101 atoms): 299 to 5,602 s each on 16 vCPUs (AMD EPYC, Intel Xeon).", "r²SCAN response to a field in VASP, 4 runs (96 to 101 atoms): 943 to 2,367 s each on 16 vCPUs (AMD EPYC, Intel Xeon).", "r²SCAN+rVV10 force constants in VASP, 4 runs (96 to 101 atoms): 658 to 1,831 s each on 16 vCPUs (AMD EPYC).", "r²SCAN+rVV10 elastic constants in VASP, 6 runs (96 to 101 atoms): 1,105 to 2,067 s each on 16 vCPUs (AMD EPYC, Intel Xeon).", "HSE06 levels in VASP, 4 runs (96 to 101 atoms): 240 to 311 s each on 16 vCPUs (AMD EPYC).", "r²SCAN optical spectrum in VASP, 4 runs (96 to 101 atoms): 717 to 922 s each on 16 vCPUs (AMD EPYC, Intel Xeon)."]}